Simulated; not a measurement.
{"formula": "VZn", "space_group": "P4/mmm", "property": "magnetic ordering temperature, exchange couplings and magnons", "method": {"name": "r²SCAN linear response, with a classical Monte Carlo", "program": "The DFT code and UppASD 6.0.2"}, "notes": ["The spins are turned slightly, with all the electrons free to relax, and the energy is mapped on E = −Σ J e·e over pairs of unit vectors, so a positive J favours parallel spins.", "The Curie–Weiss temperature is much rougher than an ordering temperature, and can have the wrong sign where couplings compete.", "A coupling's neighbours are the number of such pairs that an atom of its first site has, on average.", "The remaining notes are on the crystal's structure and ground state.", "r²SCAN can give a metal moments that are too large, or that the real one lacks, and can choose the wrong order.", "r²SCAN's large moments on V made several metals' volumes over 5% too large in our tests."], "caution": "Some of these results are doubtful; see the notes after them.", "structure": {"cell": {"a": 2.596, "c": 4.102}, "sites": [["V", "1a", 0, 0, 0], ["Zn", "1d", 0.5, 0.5, 0.5]], "relaxed_in": "r²SCAN", "starting_structure": "a calculated one, made by putting other elements into a structure from the Materials Project or the Crystallography Open Database and relaxing it with the learned potential PET-OMat"}, "values": {"neel_temperature_K": 1150, "mean_field_temperature_K": 1550, "curie_weiss_temperature_K": -1370, "model_keeps_the_order": true, "magnon_bandwidth_meV": 534, "fastest_magnon_speed_km_per_s": 120, "mean_spins_with_what_they_induce_μB": {"V": 1.75}, "chief_couplings": [{"pair": "V–V", "distance_Å": 2.6, "neighbours": 4, "spins": "opposed", "J_meV": -72.6}, {"pair": "V–V", "distance_Å": 3.67, "neighbours": 4, "spins": "parallel", "J_meV": -8.6}, {"pair": "V–V", "distance_Å": 4.1, "neighbours": 2, "spins": "opposed", "J_meV": -13.6}, {"pair": "V–V", "distance_Å": 4.85, "neighbours": 8, "spins": "parallel", "J_meV": 5.6}, {"pair": "V–V", "distance_Å": 5.19, "neighbours": 4, "spins": "parallel", "J_meV": 9.8}, {"pair": "V–V", "distance_Å": 5.5, "neighbours": 8, "spins": "opposed", "J_meV": -5.2}]}, "ground_state": {"method": "r²SCAN", "program": "dft", "energy_above_hull_meV_per_atom": 0, "magnetic_order": "antiferromagnetic"}, "notes_on_the_results": {"notes": ["The state that began with all its spins parallel has lost its moments, and lies 176 meV per spin above this order in r²SCAN, which is far less than parallel spins do in the model. So its spins don't follow the model, and none of these values can be relied on.", "In this calculation it is a metal.", "All of one atom's couplings add up to: V +400 meV. In such a sum each counts as positive where it favours this order. The model fades them out between 12 and 24 Å, and each sum is of the faded ones, though the chief couplings are given whole. In the model, parallel spins lie 378 meV per spin above this order, with the structure held.", "In the model this order is stable against every small turn, so no spiral, canting or other order lies lower.", "The magnons are from linear spin-wave theory without anisotropy. The higher magnons would be broadened by the electrons' spin flips.", "The response is on a k-mesh of 1,728 points, with a smearing of 0.1 eV.", "A metal's distant couplings converge slowly. In our test on 142 metals of up to 16 atoms, by the force theorem, a k-mesh 1.5 times as fine, with the couplings faded out by 36 Å, changed the mean-field temperature by a median 1%. It changed those stiffnesses and magnon speeds that we would give as values by a median 3%, and one in ten by over 14%, and it reversed the order's stability against small turns in 9 of the metals."]}, "run_times": {"this_property": ["r²SCAN single point (4 atoms, 256 k-points, spin-polarised, light settings): 7 s on 4 vCPUs (Intel Xeon).", "r²SCAN single point with exchange couplings (4 atoms, 1,728 k-points, spin-polarised): 3.8 min on 4 vCPUs (Intel Xeon).", "UppASD, classical Heisenberg Monte Carlo temperature scan with the model's ground state and spin waves (2 spins and 2,094 couplings per cell, supercells of some thousands of spins): 7.9 min on 4 vCPUs (AMD EPYC).", "Together these used 47 vCPU-minutes."]}}